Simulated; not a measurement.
{"material": "Re on AlAs(001)", "family": "semiconductors under one contact", "design": {"semiconductor": "AlAs", "face": "(001)", "contact": "Re"}, "name": "Re on AlAs(001)", "semiconductor": "AlAs", "semiconductor_face": "(001)", "contact": "Re", "contact_structure": "hcp", "contact_space_group": "P6_3/mmc", "spin": "none, so any magnetic order is left out", "terminating_element": null, "segregated_element": null, "method": "Periodic cells of alternating semiconductor and contact, each with two interfaces and its own orientation of the contact, which takes the strain. The learned potential PET-MAD chose each cell's endings and arrangement. Our DFT code then relaxed all but the semiconductor's middle in r²SCAN (PAW, 480 eV). A barrier joins r²SCAN's Fermi level to the bulk's HSE06 band edges through the electrostatic potential in that middle, with spin–orbit coupling in the valence edge. It and the interface energy are means of the cell's two interfaces. The interface energy is against the bulk semiconductor and the strained contact, whose strain energy is the learned potential's, at the chemical potentials given, which are in the middle of any range that is left free, and against the pure element for any added atoms. That with no reservoir has each cell at the potentials that favour it least, of those that the two crystals allow. A relaxation has settled once its forces are under 0.12 eV/Å and the next step promises under 0.03 eV, or once they are under 0.35 eV/Å and two steps have gained under 0.03 eV.", "check_against_measurements": {"summary": "The calculated electron barriers were compared with 84 published values, for cleanly laid metals and a few silicides on 16 semiconductors, and their difference between two semiconductors under one contact was 0.42 eV off (root mean square), or 0.38 eV without two partly finished cases. Diamond, SiC, GaN and ZnO were then set aside, as their barriers had been 0.6 to 1.2 eV off in separate checks of changing the contact, and on the other eleven it was 0.30 eV off, against 0.58 eV for predicting none, with barriers that were 0.16 eV too low on average, and nearly 0.4 eV on ZnS, ZnTe and CdTe. The difference between two contacts on one III–V crystal was worse than predicting none, and so was that between two nitrides or other such compounds on Si or Ge. On Ge, counting a later comparison, six of the seven contacts that were calculated under 0.35 eV measure 0.49 to 0.60. The ordered alloys, InAs, GaSb, AlSb, AlP, BP, BAs, BeTe, CdSe, the polar faces of CdS, compound contacts on any of these but Si and Ge, hole barriers, interface energies and the effect of changing the face are unchecked.", "properties": {"electron barrier": {"bar": "missed, with an error in a change of 0.42 eV, against a bar of 0.40 and 1.50 for predicting no change, once two partly finished cases are counted", "least_change_taken_as_resolved": "0.45 eV"}}, "failed": {"a barrier's change between two contacts on one III–V crystal": "an error in a change of 0.22 eV, against a bar of 0.40 and 0.17 for predicting no change", "a barrier's change between two nitrides or other such compounds on Si or Ge": "an error in a change of 0.36 eV, against a bar of 0.40 and 0.26 for predicting no change"}}, "notes": ["arsenic's chemical potential is against its layers as r²SCAN relaxed them, which lie much further apart than in grey arsenic", "every interface is clean and at 0 K; the search lets the outer 3 to 4 Å of each crystal mix, which for a reactive metal can take up most or all of the contact, as that may be only 11 Å thick", "the search is short and can miss the lowest arrangement, and the barriers have no image lowering or band bending", "the k-mesh is shifted to leave out the zone's centre, so states at a band's very edge aren't sampled; a negative barrier means that the Fermi level lies in the band, and its size is rough", "VASP supplied the band edges' small steps from the k-mesh to the true extrema, and the spin–orbit shift"], "electron_barrier_eV": 1.07, "hole_barrier_eV": 0.92, "hse06_band_gap_eV": 1.99, "interface_energy_J_per_m2": 1.71, "interface_energy_with_no_reservoir_J_per_m2": 1.82, "values_are": "means over the cells", "cells_without_a_result": 0, "barrier_standard_error_eV": 0.16, "barrier_standard_error_is": "from these cells' scatter", "chemical_potentials_against_the_elements_eV": {"Al": -0.63, "As": -0.63, "Re": 0.0}, "cells": [{"contact_face": "(0001)", "contact_strains_percent": [2.9, -1.0], "area_angstrom2": 80.6, "formula": "Al41As42Re72", "electron_barrier_eV": 1.28, "hole_barrier_eV": 0.71, "interface_energy_J_per_m2": 1.71, "rough_electron_barriers_at_the_semiconductors_upper_and_lower_faces_from_the_field_in_its_middle_eV": [1.23, 1.34], "k_mesh": [6, 2, 1], "largest_force_eV_per_angstrom": 0.102, "relaxation_settled": true, "thickest_mixed_layer_angstrom": 0.0, "contact_atoms": 72, "contact_atoms_over_3.6_angstrom_from_the_semiconductors": 48, "structure_from_the_learned_potential": {"lattice_angstrom": [[4.014, 4.014, 0.0], [-12.041, 8.028, 0.0], [-5.255, 1.325, 36.221]], "species": ["Re", "Re", "Re", "Re", "Re", "Re", "Re", "Re", "Re", "Re", "Re", "Re", "Re", "Re", "Re", "Re", "Re", "Re", "Re", "Re", "Re", "Re", "Re", "Re", "As", "As", "As", "Al", "Al", "Al", "Al", "Al", "As", "As", "As", "As", "As", "Al", "Al", "Al", "Al", "Al", "As", "As", "As", "As", "As", "Al", "Al", "Al", "Al", "Al", "As", "As", "As", "As", "As", "Al", "Al", "Al", "Al", "Al", "As", "As", "As", "As", "As", "Al", "Al", "Al", "Al", "Al", "As", "As", "As", "As", "As", "Al", "Al", "Al", "Al", "Al", "As", "As", "As", "As", "As", "Al", "Al", "Al", "Al", "Al", "As", "As", "As", "As", "As", "Al", "Al", "Al", "Al", "Al", "Al", "As", "As", "As", "As", "Re", "Re", "Re", "Re", "Re", "Re", "Re", "Re", "Re", "Re", "Re", "Re", "Re", "Re", "Re", "Re", "Re", "Re", "Re", "Re", "Re", "Re", "Re", "Re", "Re", "Re", "Re", "Re", "Re", "Re", "Re", "Re", "Re", "Re", "Re", "Re", "Re", "Re", "Re", "Re", "Re", "Re", "Re", "Re", "Re", "Re", "Re", "Re"], "cartesian_positions_angstrom": [[-2.225, 8.072, -14.66], [-9.55, 7.367, -14.612], [-1.579, 5.365, -14.611], [1.118, 4.696, -14.596], [-0.871, 2.691, -14.585], [-3.558, 3.387, -14.584], [3.791, 4.07, -14.54], [-4.214, 6.056, -14.559], [-6.912, 6.749, -14.53], [-4.92, 8.755, -14.528], [1.765, 2.046, -14.524], [-7.577, 9.414, -14.506], [-0.429, 4.235, -12.55], [-1.154, 6.896, -12.513], [-2.427, 2.158, -12.486], [-5.782, 5.573, -12.474], [-9.222, 8.862, -12.449], [-3.743, 7.684, -12.464], [-7.043, 11.072, -12.434], [-6.474, 8.295, -12.385], [2.264, 3.59, -12.382], [-8.409, 6.244, -12.274], [-3.076, 4.902, -12.31], [0.211, 1.63, -12.247], [-8.028, 9.827, -10.56], [-3.629, 3.096, -10.577], [-4.355, 6.261, -10.547], [-1.349, 1.893, -10.069], [-6.834, 5.923, -10.038], [1.515, 1.879, -10.007], [-5.626, 10.118, -9.97], [-1.911, 6.0, -9.977], [2.035, 3.966, -8.623], [-6.108, 8.002, -8.6], [-1.767, 3.99, -8.511], [-2.133, 8.032, -8.492], [-10.066, 8.015, -8.44], [-3.979, 4.042, -7.211], [3.98, 3.948, -7.1], [-4.109, 7.971, -7.089], [-8.042, 8.072, -7.088], [0.137, 4.059, -7.044], [0.008, 1.989, -5.696], [-8.043, 6.015, -5.701], [-8.035, 10.03, -5.634], [0.018, 6.08, -5.688], [-4.018, 5.981, -5.677], [-6.021, 10.034, -4.257], [-2.007, 6.021, -4.257], [-6.021, 6.021, -4.257], [-10.034, 10.034, -4.257], [-2.007, 2.007, -4.257], [-10.034, 8.028, -2.838], [-2.007, 8.028, -2.838], [-6.021, 8.028, -2.838], [2.007, 4.014, -2.838], [-2.007, 4.014, -2.838], [-4.014, 8.028, -1.419], [0.0, 4.014, -1.419], [-4.014, 4.014, -1.419], [-8.028, 8.028, -1.419], [4.014, 4.014, -1.419], [-8.028, 6.021, 0.0], [0.0, 6.021, 0.0], [-4.014, 6.021, 0.0], [-8.028, 10.034, 0.0], [0.0, 2.007, 0.0], [-2.007, 6.021, 1.419], [2.007, 2.007, 1.419], [-2.007, 2.007, 1.419], [-6.021, 6.021, 1.419], [-6.021, 10.034, 1.419], [-2.007, 8.028, 2.838], [2.007, 4.014, 2.838], [-2.007, 4.014, 2.838], [-6.021, 8.028, 2.838], [-10.034, 8.028, 2.838], [0.0, 4.014, 4.257], [-8.028, 8.028, 4.257], [4.014, 4.014, 4.257], [-4.014, 4.014, 4.257], [-4.014, 8.028, 4.257], [-0.081, 6.033, 5.682], [-7.957, 10.025, 5.651], [-0.067, 2.023, 5.676], [-4.024, 6.022, 5.747], [-7.964, 6.002, 5.655], [-10.02, 9.926, 6.963], [-2.12, 2.122, 7.094], [-5.917, 10.024, 7.09], [-6.056, 5.962, 7.207], [-2.017, 6.124, 7.222], [2.04, 3.997, 8.247], [-9.594, 8.025, 8.406], [-2.318, 4.102, 8.53], [-5.775, 7.99, 8.517], [-2.069, 8.055, 8.817], [-11.797, 7.976, 9.176], [-4.231, 4.609, 10.344], [-3.96, 7.554, 10.354], [1.691, 3.805, 10.626], [-6.691, 8.203, 10.698], [-1.593, 3.804, 10.77], [-8.329, 10.182, 10.776], [0.047, 5.824, 10.792], [0.099, 1.79, 10.803], [-8.438, 6.318, 10.867], [1.907, 2.037, 12.629], [3.868, 4.025, 12.661], [-4.13, 6.051, 12.611], [-3.468, 3.38, 12.688], [-4.815, 8.689, 12.694], [-1.457, 5.414, 12.826], [-6.802, 6.7, 12.816], [-2.132, 8.064, 12.849], [-9.531, 7.413, 12.894], [1.178, 4.773, 12.921], [-7.478, 9.401, 12.95], [-0.802, 2.683, 12.99], [2.349, 3.561, 14.923], [-0.993, 6.945, 14.924], [-3.693, 7.576, 14.905], [-8.361, 6.235, 14.929], [-5.661, 5.589, 14.916], [-3.038, 4.932, 14.94], [-9.051, 8.945, 14.96], [-7.04, 10.955, 14.961], [0.357, 1.556, 14.994], [-0.337, 4.273, 14.99], [-2.364, 2.265, 15.003], [-6.336, 8.251, 14.994], [-4.136, 6.047, 17.199], [-1.471, 5.381, 17.198], [-2.135, 8.05, 17.147], [-3.47, 3.378, 17.222], [-0.787, 2.695, 17.206], [1.877, 2.043, 17.225], [-7.487, 9.392, 17.202], [1.222, 4.704, 17.228], [3.881, 4.043, 17.22], [-9.486, 7.379, 17.173], [-6.813, 6.699, 17.186], [-4.793, 8.714, 17.199], [-3.0, 4.91, 19.404], [-0.342, 4.256, 19.434], [-1.002, 6.921, 19.383], [-2.342, 2.251, 19.438], [0.327, 1.585, 19.434], [-9.049, 8.929, 19.41], [-6.351, 8.258, 19.377], [2.353, 3.575, 19.404], [-7.015, 10.959, 19.411], [-8.374, 6.259, 19.372], [-5.69, 5.574, 19.387], [-3.675, 7.594, 19.402]]}, "structure_relaxed_in_r2scan": {"lattice_angstrom": [[4.014, 4.014, 0.0], [-12.041, 8.028, 0.0], [-5.317, 1.356, 36.25]], "species": ["Re", "Re", "Re", "Re", "Re", "Re", "Re", "Re", "Re", "Re", "Re", "Re", "Re", "Re", "Re", "Re", "Re", "Re", "Re", "Re", "Re", "Re", "Re", "Re", "As", "As", "As", "Al", "Al", "Al", "Al", "Al", "As", "As", "As", "As", "As", "Al", "Al", "Al", "Al", "Al", "As", "As", "As", "As", "As", "Al", "Al", "Al", "Al", "Al", "As", "As", "As", "As", "As", "Al", "Al", "Al", "Al", "Al", "As", "As", "As", "As", "As", "Al", "Al", "Al", "Al", "Al", "As", "As", "As", "As", "As", "Al", "Al", "Al", "Al", "Al", "As", "As", "As", "As", "As", "Al", "Al", "Al", "Al", "Al", "As", "As", "As", "As", "As", "Al", "Al", "Al", "Al", "Al", "Al", "As", "As", "As", "As", "Re", "Re", "Re", "Re", "Re", "Re", "Re", "Re", "Re", "Re", "Re", "Re", "Re", "Re", "Re", "Re", "Re", "Re", "Re", "Re", "Re", "Re", "Re", "Re", "Re", "Re", "Re", "Re", "Re", "Re", "Re", "Re", "Re", "Re", "Re", "Re", "Re", "Re", "Re", "Re", "Re", "Re", "Re", "Re", "Re", "Re", "Re", "Re"], "cartesian_positions_angstrom": [[-2.155, 8.062, -14.684], [-9.521, 7.342, -14.565], [-1.525, 5.311, -14.63], [1.132, 4.665, -14.607], [-0.83, 2.632, -14.565], [-3.518, 3.356, -14.558], [3.832, 4.051, -14.507], [-4.151, 6.038, -14.564], [-6.895, 6.728, -14.539], [-4.886, 8.722, -14.54], [1.806, 2.024, -14.51], [-7.54, 9.393, -14.516], [-0.408, 4.192, -12.556], [-1.174, 6.841, -12.542], [-2.421, 2.149, -12.527], [-5.755, 5.564, -12.548], [-9.179, 8.886, -12.45], [-3.73, 7.72, -12.49], [-7.044, 11.02, -12.44], [-6.418, 8.253, -12.444], [2.282, 3.585, -12.406], [-8.393, 6.25, -12.293], [-3.044, 4.901, -12.326], [0.238, 1.595, -12.26], [-8.085, 9.926, -10.525], [-3.638, 3.112, -10.61], [-4.361, 6.32, -10.586], [-1.38, 1.876, -10.093], [-6.809, 5.916, -10.076], [1.489, 1.846, -9.974], [-5.641, 10.181, -10.004], [-1.912, 6.009, -9.971], [2.027, 3.97, -8.613], [-6.137, 8.04, -8.624], [-1.795, 3.989, -8.505], [-2.12, 8.039, -8.5], [-10.072, 8.012, -8.403], [-3.981, 4.056, -7.188], [3.967, 3.944, -7.078], [-4.108, 7.998, -7.103], [-8.05, 8.085, -7.07], [0.118, 4.054, -7.038], [0.006, 1.992, -5.689], [-8.041, 6.022, -5.7], [-8.035, 10.033, -5.618], [0.018, 6.084, -5.69], [-4.022, 6.006, -5.682], [-6.021, 10.034, -4.257], [-2.007, 6.021, -4.257], [-6.021, 6.021, -4.257], [-10.034, 10.034, -4.257], [-2.007, 2.007, -4.257], [-10.034, 8.028, -2.838], [-2.007, 8.028, -2.838], [-6.021, 8.028, -2.838], [2.007, 4.014, -2.838], [-2.007, 4.014, -2.838], [-4.014, 8.028, -1.419], [0.0, 4.014, -1.419], [-4.014, 4.014, -1.419], [-8.028, 8.028, -1.419], [4.014, 4.014, -1.419], [-8.028, 6.021, 0.0], [0.0, 6.021, 0.0], [-4.014, 6.021, 0.0], [-8.028, 10.034, 0.0], [0.0, 2.007, 0.0], [-2.007, 6.021, 1.419], [2.007, 2.007, 1.419], [-2.007, 2.007, 1.419], [-6.021, 6.021, 1.419], [-6.021, 10.034, 1.419], [-2.007, 8.028, 2.838], [2.007, 4.014, 2.838], [-2.007, 4.014, 2.838], [-6.021, 8.028, 2.838], [-10.034, 8.028, 2.838], [0.0, 4.014, 4.257], [-8.028, 8.028, 4.257], [4.014, 4.014, 4.257], [-4.014, 4.014, 4.257], [-4.014, 8.028, 4.257], [-0.076, 6.036, 5.677], [-7.949, 10.028, 5.648], [-0.068, 2.024, 5.671], [-4.021, 6.021, 5.743], [-7.969, 6.003, 5.654], [-10.017, 9.917, 6.943], [-2.115, 2.131, 7.086], [-5.916, 10.037, 7.094], [-6.052, 5.965, 7.197], [-2.011, 6.116, 7.218], [1.99, 3.994, 8.235], [-9.59, 8.039, 8.415], [-2.325, 4.101, 8.538], [-5.777, 7.99, 8.513], [-2.066, 8.058, 8.796], [-11.819, 7.992, 9.102], [-4.246, 4.584, 10.348], [-3.955, 7.539, 10.327], [1.735, 3.855, 10.624], [-6.692, 8.157, 10.696], [-1.618, 3.81, 10.787], [-8.293, 10.169, 10.751], [0.012, 5.836, 10.797], [0.114, 1.808, 10.771], [-8.362, 6.242, 10.909], [1.915, 2.035, 12.631], [3.871, 4.026, 12.634], [-4.13, 6.051, 12.595], [-3.456, 3.374, 12.728], [-4.813, 8.654, 12.776], [-1.466, 5.374, 12.863], [-6.76, 6.678, 12.852], [-2.115, 8.041, 12.87], [-9.555, 7.401, 12.842], [1.192, 4.735, 12.941], [-7.49, 9.38, 12.944], [-0.775, 2.664, 12.981], [2.35, 3.557, 14.918], [-0.985, 6.932, 14.924], [-3.681, 7.565, 14.89], [-8.382, 6.249, 14.906], [-5.654, 5.576, 14.92], [-3.047, 4.935, 14.929], [-9.046, 8.927, 14.938], [-7.043, 10.932, 14.914], [0.351, 1.533, 14.917], [-0.349, 4.257, 15.008], [-2.356, 2.268, 14.982], [-6.354, 8.248, 14.985], [-4.133, 6.035, 17.271], [-1.493, 5.368, 17.23], [-2.156, 8.045, 17.166], [-3.489, 3.366, 17.268], [-0.801, 2.677, 17.245], [1.854, 2.041, 17.252], [-7.499, 9.395, 17.219], [1.199, 4.703, 17.25], [3.871, 4.03, 17.276], [-9.515, 7.387, 17.195], [-6.822, 6.691, 17.234], [-4.819, 8.699, 17.218], [-3.017, 4.888, 19.433], [-0.363, 4.259, 19.399], [-1.037, 6.926, 19.353], [-2.364, 2.239, 19.417], [0.314, 1.571, 19.433], [-9.06, 8.922, 19.345], [-6.376, 8.252, 19.392], [2.314, 3.575, 19.359], [-7.055, 10.939, 19.414], [-8.399, 6.266, 19.337], [-5.71, 5.57, 19.387], [-3.71, 7.589, 19.382]]}}, {"contact_face": "(0001)", "contact_strains_percent": [0.8, -3.0], "area_angstrom2": 96.7, "formula": "Al48As51Re104", "electron_barrier_eV": 1.19, "hole_barrier_eV": 0.81, "interface_energy_J_per_m2": 1.73, "rough_electron_barriers_at_the_semiconductors_upper_and_lower_faces_from_the_field_in_its_middle_eV": [0.93, 1.44], "k_mesh": [4, 2, 1], "largest_force_eV_per_angstrom": 0.072, "relaxation_settled": true, "thickest_mixed_layer_angstrom": 0.3, "contact_atoms": 104, "contact_atoms_over_3.6_angstrom_from_the_semiconductors": 72, "structure_from_the_learned_potential": {"lattice_angstrom": [[-8.028, 0.0, 0.0], [-4.014, -12.041, 0.0], [-2.205, -3.862, 38.532]], "species": ["Re", "Re", "Re", "Re", "Re", "Re", "Re", "Re", "Re", "Re", "Re", "Re", "Re", "Re", "Re", "Re", "Re", "Re", "Re", "Re", "Re", "Re", "Re", "As", "Re", "Re", "Re", "Re", "Re", "Re", "As", "As", "As", "Al", "Al", "Al", "Al", "Al", "Al", "As", "As", "As", "As", "As", "As", "Al", "Al", "Al", "Al", "Al", "Al", "As", "As", "As", "As", "As", "As", "Al", "Al", "Al", "Al", "Al", "Al", "As", "As", "As", "As", "As", "As", "Al", "Al", "Al", "Al", "Al", "Al", "As", "As", "As", "As", "As", "As", "Al", "Al", "Al", "Al", "Al", "Al", "As", "As", "As", "As", "As", "As", "Al", "Al", "Al", "Al", "Al", "Al", "As", "As", "As", "As", "As", "As", "Al", "Al", "Al", "Al", "Al", "Al", "As", "As", "As", "As", "As", "As", "Al", "Al", "Al", "Al", "Al", "Al", "As", "As", "As", "As", "As", "Re", "Re", "Re", "Re", "Re", "Re", "Re", "Re", "Re", "Re", "Re", "Re", "Re", "Re", "Re", "Re", "Re", "Re", "Re", "Re", "Re", "Re", "Re", "Re", "Re", "Re", "Re", "Re", "Re", "Re", "Re", "Re", "Re", "Re", "Re", "Re", "Re", "Re", "Re", "Re", "Re", "Re", "Re", "Re", "Re", "Re", "Re", "Re", "Re", "Re", "Re", "Re", "Re", "Re", "Re", "Re", "Re", "Re", "Re", "Re", "Re", "Re", "Re", "Re", "Re", "Re", "Re", "Re", "Re", "Re", "Re", "Re", "Re", "Re", "Re"], "cartesian_positions_angstrom": [[-1.312, -2.848, -14.655], [-2.655, -5.276, -14.599], [-4.005, -2.837, -14.608], [-8.029, -5.266, -14.565], [-6.695, -2.842, -14.564], [-6.703, -7.643, -14.518], [-9.34, -7.66, -14.522], [-2.674, -0.436, -14.527], [-5.335, -0.433, -14.522], [-8.018, -0.463, -14.506], [-5.346, -5.27, -14.508], [-10.709, -10.072, -14.479], [-8.02, -10.076, -14.48], [-4.002, -7.688, -14.472], [-5.33, -10.059, -14.476], [-3.994, -4.426, -12.456], [-5.349, -11.676, -12.419], [-6.66, -4.412, -12.433], [-10.696, -11.71, -12.404], [-5.337, -2.068, -12.403], [-2.61, -2.085, -12.401], [-9.376, -9.204, -12.33], [-6.684, -9.185, -12.322], [-9.337, -4.388, -12.342], [-2.66, -6.82, -12.318], [-5.346, -6.868, -12.304], [-8.002, -11.765, -12.268], [-8.029, -2.044, -12.223], [-4.001, -9.29, -12.166], [-8.042, -6.707, -12.183], [-8.028, -10.076, -10.424], [-4.011, -5.853, -10.417], [-3.982, -1.463, -10.406], [-6.552, -2.054, -10.019], [-5.459, -9.825, -9.973], [-10.592, -9.869, -9.972], [-6.57, -6.262, -9.96], [-1.435, -1.995, -9.951], [-9.506, -6.323, -9.889], [-6.156, -4.088, -8.632], [-10.204, -12.001, -8.623], [-5.843, -11.948, -8.596], [-1.872, -4.078, -8.59], [-6.029, -8.046, -8.341], [-10.055, -8.103, -8.31], [-8.03, -12.049, -7.308], [-4.018, -4.0, -7.286], [-8.019, -4.043, -7.054], [-12.028, -12.002, -7.02], [-8.03, -8.156, -6.972], [-4.034, -7.916, -6.974], [-8.027, -6.065, -5.652], [-8.025, -2.01, -5.658], [-4.016, -5.894, -5.662], [-4.016, -2.002, -5.796], [-8.027, -10.173, -5.658], [-4.015, -9.986, -5.633], [-6.021, -10.034, -4.257], [-6.021, -6.021, -4.257], [-10.034, -10.034, -4.257], [-2.007, -6.021, -4.257], [-2.007, -2.007, -4.257], [-6.021, -2.007, -4.257], [-6.021, -8.028, -2.838], [-6.021, -4.014, -2.838], [-10.034, -8.028, -2.838], [-2.007, -4.014, -2.838], [-2.007, 0.0, -2.838], [-6.021, 0.0, -2.838], [-4.014, -12.041, -1.419], [-4.014, -8.028, -1.419], [-8.028, -12.041, -1.419], [-8.028, -8.028, -1.419], [-8.028, -4.014, -1.419], [-4.014, -4.014, -1.419], [-4.014, -10.034, 0.0], [-4.014, -6.021, 0.0], [-8.028, -10.034, 0.0], [-8.028, -6.021, 0.0], [-8.028, -2.007, 0.0], [-4.014, -2.007, 0.0], [-6.021, -2.007, 1.419], [-10.034, -10.034, 1.419], [-2.007, -2.007, 1.419], [-6.021, -10.034, 1.419], [-6.021, -6.021, 1.419], [-2.007, -6.021, 1.419], [-10.034, -12.041, 2.838], [-10.034, -8.028, 2.838], [-6.021, -12.041, 2.838], [-6.021, -8.028, 2.838], [-6.021, -4.014, 2.838], [-2.007, -4.014, 2.838], [-4.014, -4.014, 4.257], [-8.028, -12.041, 4.257], [-8.028, -4.014, 4.257], [-4.014, -12.041, 4.257], [-4.014, -8.028, 4.257], [-8.028, -8.028, 4.257], [-3.987, -2.063, 5.666], [-8.029, -10.017, 5.565], [-8.034, -1.985, 5.787], [-4.02, -10.047, 5.785], [-4.06, -6.013, 5.686], [-8.002, -6.002, 5.663], [-2.012, -5.972, 7.018], [-9.916, -9.989, 7.081], [-6.15, -9.96, 7.088], [-5.953, -2.12, 7.134], [-6.044, -5.976, 7.161], [-2.056, -2.105, 7.212], [-5.35, -0.024, 8.35], [-6.795, -12.004, 8.365], [-9.737, -7.942, 8.396], [-6.137, -7.994, 8.592], [-1.994, -4.141, 8.622], [-6.1, -4.038, 8.727], [-3.868, -8.235, 9.381], [-4.035, -4.192, 10.08], [-8.101, -4.445, 10.302], [-7.969, -7.387, 10.34], [-6.171, -0.409, 10.671], [-6.226, -11.44, 10.697], [-3.86, -10.23, 10.709], [-8.517, -1.811, 10.758], [-8.507, -9.906, 10.815], [-3.81, -1.844, 10.851], [-3.481, -6.454, 10.893], [-7.558, -5.894, 12.528], [-10.206, -10.69, 12.588], [-2.169, -1.085, 12.627], [-3.58, -8.318, 12.635], [-8.875, -3.472, 12.731], [-8.878, -8.315, 12.76], [-4.955, -5.81, 12.77], [-3.534, -3.481, 12.783], [-2.136, -5.853, 12.837], [-4.892, -1.074, 12.919], [-6.214, -3.469, 12.922], [-7.523, -10.727, 12.932], [-7.514, -1.07, 12.939], [-4.879, -10.701, 12.939], [-6.21, -8.279, 12.93], [-10.241, -9.111, 14.875], [-7.568, -4.325, 14.93], [-3.547, -6.719, 14.922], [-6.232, -6.684, 14.958], [-3.516, -1.9, 14.978], [-0.873, -1.906, 14.984], [-8.872, -6.717, 14.962], [-4.855, -4.302, 14.986], [-7.566, -9.114, 14.987], [-4.862, -9.099, 14.997], [-2.202, -4.299, 14.995], [-11.54, -11.5, 15.024], [-8.91, -11.501, 15.032], [-6.205, -1.909, 15.057], [-6.205, -11.566, 15.077], [-8.905, -8.305, 17.216], [-3.524, -8.301, 17.242], [-10.224, -10.695, 17.294], [-6.216, -8.301, 17.232], [-4.871, -10.71, 17.256], [-7.56, -1.075, 17.258], [-7.552, -10.711, 17.268], [-2.196, -1.099, 17.301], [-8.879, -3.494, 17.236], [-4.862, -1.076, 17.262], [-3.536, -3.486, 17.258], [-2.2, -5.899, 17.198], [-6.22, -3.507, 17.248], [-4.874, -5.906, 17.23], [-7.554, -5.898, 17.272], [-8.891, -6.721, 19.473], [-3.535, -6.707, 19.466], [-10.221, -9.116, 19.493], [-6.209, -6.717, 19.483], [-4.875, -9.121, 19.476], [-11.565, -11.534, 19.51], [-7.554, -9.118, 19.492], [-6.211, -11.528, 19.502], [-0.854, -1.902, 19.52], [-8.886, -11.534, 19.517], [-3.54, -1.898, 19.532], [-2.196, -4.301, 19.483], [-6.21, -1.892, 19.49], [-4.873, -4.3, 19.486], [-7.551, -4.298, 19.502], [-8.886, -8.312, 21.752], [-3.535, -8.309, 21.714], [-10.225, -10.714, 21.749], [-6.213, -8.319, 21.737], [-4.88, -10.729, 21.769], [-7.547, -1.086, 21.779], [-7.546, -10.725, 21.762], [-2.197, -1.081, 21.744], [-8.89, -3.484, 21.766], [-4.877, -1.082, 21.785], [-3.533, -3.486, 21.768], [-2.193, -5.888, 21.704], [-6.211, -3.485, 21.735], [-4.872, -5.887, 21.72], [-7.554, -5.891, 21.713]]}, "structure_relaxed_in_r2scan": {"lattice_angstrom": [[-8.028, 0.0, 0.0], [-4.014, -12.041, 0.0], [-2.206, -3.836, 38.615]], "species": ["Re", "Re", "Re", "Re", "Re", "Re", "Re", "Re", "Re", "Re", "Re", "Re", "Re", "Re", "Re", "Re", "Re", "Re", "Re", "Re", "Re", "Re", "Re", "As", "Re", "Re", "Re", "Re", "Re", "Re", "As", "As", "As", "Al", "Al", "Al", "Al", "Al", "Al", "As", "As", "As", "As", "As", "As", "Al", "Al", "Al", "Al", "Al", "Al", "As", "As", "As", "As", "As", "As", "Al", "Al", "Al", "Al", "Al", "Al", "As", "As", "As", "As", "As", "As", "Al", "Al", "Al", "Al", "Al", "Al", "As", "As", "As", "As", "As", "As", "Al", "Al", "Al", "Al", "Al", "Al", "As", "As", "As", "As", "As", "As", "Al", "Al", "Al", "Al", "Al", "Al", "As", "As", "As", "As", "As", "As", "Al", "Al", "Al", "Al", "Al", "Al", "As", "As", "As", "As", "As", "As", "Al", "Al", "Al", "Al", "Al", "Al", "As", "As", "As", "As", "As", "Re", "Re", "Re", "Re", "Re", "Re", "Re", "Re", "Re", "Re", "Re", "Re", "Re", "Re", "Re", "Re", "Re", "Re", "Re", "Re", "Re", "Re", "Re", "Re", "Re", "Re", "Re", "Re", "Re", "Re", "Re", "Re", "Re", "Re", "Re", "Re", "Re", "Re", "Re", "Re", "Re", "Re", "Re", "Re", "Re", "Re", "Re", "Re", "Re", "Re", "Re", "Re", "Re", "Re", "Re", "Re", "Re", "Re", "Re", "Re", "Re", "Re", "Re", "Re", "Re", "Re", "Re", "Re", "Re", "Re", "Re", "Re", "Re", "Re", "Re"], "cartesian_positions_angstrom": [[-1.317, -2.85, -14.739], [-2.683, -5.315, -14.639], [-4.019, -2.89, -14.651], [-8.033, -5.334, -14.62], [-6.704, -2.89, -14.575], [-6.695, -7.679, -14.565], [-9.32, -7.718, -14.602], [-2.677, -0.462, -14.594], [-5.333, -0.5, -14.612], [-8.021, -0.496, -14.514], [-5.347, -5.336, -14.554], [-10.702, -10.128, -14.551], [-8.012, -10.124, -14.553], [-3.998, -7.734, -14.516], [-5.314, -10.113, -14.562], [-4.049, -4.444, -12.456], [-5.337, -11.66, -12.443], [-6.649, -4.446, -12.49], [-10.683, -11.743, -12.466], [-5.343, -2.1, -12.432], [-2.608, -2.083, -12.495], [-9.428, -9.208, -12.431], [-6.666, -9.214, -12.437], [-9.331, -4.428, -12.456], [-2.666, -6.853, -12.399], [-5.324, -6.928, -12.354], [-8.004, -11.757, -12.4], [-8.02, -2.024, -12.252], [-4.005, -9.384, -12.138], [-8.013, -6.776, -12.222], [-8.039, -10.104, -10.518], [-3.985, -5.903, -10.434], [-3.975, -1.414, -10.47], [-6.531, -2.042, -10.016], [-5.516, -9.796, -9.957], [-10.55, -9.866, -9.946], [-6.546, -6.229, -9.998], [-1.458, -1.956, -9.987], [-9.498, -6.313, -9.943], [-6.145, -4.075, -8.62], [-10.18, -11.997, -8.592], [-5.871, -11.935, -8.579], [-1.869, -4.067, -8.647], [-6.043, -8.004, -8.348], [-10.043, -8.069, -8.322], [-8.03, -12.041, -7.257], [-3.997, -4.003, -7.291], [-8.033, -4.035, -7.07], [-12.035, -11.996, -7.018], [-8.033, -8.133, -6.962], [-4.031, -7.909, -6.983], [-8.03, -6.045, -5.65], [-8.028, -2.007, -5.661], [-4.013, -5.891, -5.662], [-4.012, -2.01, -5.786], [-8.026, -10.153, -5.647], [-4.016, -9.979, -5.637], [-6.021, -10.034, -4.257], [-6.021, -6.021, -4.257], [-10.034, -10.034, -4.257], [-2.007, -6.021, -4.257], [-2.007, -2.007, -4.257], [-6.021, -2.007, -4.257], [-6.021, -8.028, -2.838], [-6.021, -4.014, -2.838], [-10.034, -8.028, -2.838], [-2.007, -4.014, -2.838], [-2.007, 0.0, -2.838], [-6.021, 0.0, -2.838], [-4.014, -12.041, -1.419], [-4.014, -8.028, -1.419], [-8.028, -12.041, -1.419], [-8.028, -8.028, -1.419], [-8.028, -4.014, -1.419], [-4.014, -4.014, -1.419], [-4.014, -10.034, 0.0], [-4.014, -6.021, 0.0], [-8.028, -10.034, 0.0], [-8.028, -6.021, 0.0], [-8.028, -2.007, 0.0], [-4.014, -2.007, 0.0], [-6.021, -2.007, 1.419], [-10.034, -10.034, 1.419], [-2.007, -2.007, 1.419], [-6.021, -10.034, 1.419], [-6.021, -6.021, 1.419], [-2.007, -6.021, 1.419], [-10.034, -12.041, 2.838], [-10.034, -8.028, 2.838], [-6.021, -12.041, 2.838], [-6.021, -8.028, 2.838], [-6.021, -4.014, 2.838], [-2.007, -4.014, 2.838], [-4.014, -4.014, 4.257], [-8.028, -12.041, 4.257], [-8.028, -4.014, 4.257], [-4.014, -12.041, 4.257], [-4.014, -8.028, 4.257], [-8.028, -8.028, 4.257], [-3.987, -2.059, 5.658], [-8.045, -10.015, 5.566], [-8.039, -1.985, 5.769], [-4.032, -10.046, 5.774], [-4.063, -6.015, 5.678], [-8.004, -6.002, 5.661], [-2.018, -5.977, 7.015], [-9.936, -9.984, 7.078], [-6.163, -9.969, 7.081], [-5.959, -2.115, 7.117], [-6.044, -5.975, 7.158], [-2.056, -2.107, 7.199], [-5.365, -0.024, 8.347], [-6.81, -12.012, 8.369], [-9.747, -7.942, 8.404], [-6.154, -7.994, 8.58], [-1.993, -4.137, 8.615], [-6.111, -4.032, 8.708], [-3.89, -8.212, 9.398], [-4.039, -4.183, 10.057], [-8.099, -4.427, 10.308], [-7.972, -7.41, 10.356], [-6.146, -0.441, 10.683], [-6.241, -11.424, 10.704], [-3.866, -10.249, 10.714], [-8.528, -1.797, 10.756], [-8.501, -9.912, 10.801], [-3.799, -1.859, 10.871], [-3.431, -6.436, 10.927], [-7.551, -5.909, 12.52], [-10.197, -10.7, 12.588], [-2.163, -1.055, 12.673], [-3.571, -8.333, 12.695], [-8.868, -3.488, 12.78], [-8.852, -8.348, 12.846], [-4.953, -5.843, 12.814], [-3.52, -3.528, 12.82], [-2.098, -5.873, 12.884], [-4.895, -1.093, 12.957], [-6.196, -3.496, 12.906], [-7.529, -10.736, 12.968], [-7.502, -1.097, 12.951], [-4.852, -10.707, 12.99], [-6.192, -8.277, 12.916], [-10.227, -9.122, 14.922], [-7.537, -4.346, 14.884], [-3.524, -6.714, 14.923], [-6.22, -6.717, 14.97], [-3.504, -1.92, 14.956], [-0.861, -1.912, 14.984], [-8.854, -6.73, 15.019], [-4.842, -4.324, 14.993], [-7.536, -9.14, 15.002], [-4.855, -9.102, 15.025], [-2.178, -4.298, 15.066], [-11.51, -11.523, 15.019], [-8.903, -11.519, 15.046], [-6.193, -1.956, 15.082], [-6.192, -11.581, 15.079], [-8.885, -8.312, 17.236], [-3.52, -8.304, 17.316], [-10.217, -10.713, 17.379], [-6.214, -8.292, 17.283], [-4.864, -10.704, 17.257], [-7.548, -1.065, 17.29], [-7.541, -10.702, 17.302], [-2.192, -1.092, 17.355], [-8.865, -3.487, 17.249], [-4.855, -1.083, 17.27], [-3.534, -3.477, 17.289], [-2.203, -5.894, 17.269], [-6.215, -3.519, 17.298], [-4.862, -5.916, 17.258], [-7.552, -5.894, 17.332], [-8.883, -6.737, 19.488], [-3.533, -6.711, 19.524], [-10.212, -9.118, 19.496], [-6.198, -6.72, 19.504], [-4.876, -9.135, 19.49], [-11.565, -11.535, 19.541], [-7.558, -9.132, 19.549], [-6.197, -11.537, 19.508], [-0.848, -1.912, 19.522], [-8.874, -11.55, 19.519], [-3.549, -1.897, 19.578], [-2.187, -4.311, 19.483], [-6.21, -1.907, 19.485], [-4.868, -4.313, 19.492], [-7.556, -4.309, 19.552], [-8.878, -8.303, 21.826], [-3.53, -8.303, 21.72], [-10.229, -10.701, 21.756], [-6.204, -8.312, 21.75], [-4.878, -10.722, 21.827], [-7.539, -1.082, 21.786], [-7.543, -10.737, 21.758], [-2.189, -1.078, 21.706], [-8.888, -3.474, 21.816], [-4.873, -1.072, 21.82], [-3.526, -3.488, 21.778], [-2.19, -5.879, 21.738], [-6.203, -3.482, 21.753], [-4.875, -5.892, 21.778], [-7.554, -5.904, 21.695]]}}, {"contact_face": "(10-10)", "contact_strains_percent": [2.9, -4.6], "area_angstrom2": 48.3, "formula": "Al23As24Re46", "electron_barrier_eV": 0.75, "hole_barrier_eV": 1.24, "interface_energy_J_per_m2": 1.7, "rough_electron_barriers_at_the_semiconductors_upper_and_lower_faces_from_the_field_in_its_middle_eV": [0.66, 0.85], "depth_of_the_deepest_atom_whose_bonding_differs_from_the_bulks_angstrom": 4.1, "k_mesh": [6, 4, 1], "largest_force_eV_per_angstrom": 0.088, "relaxation_settled": true, "thickest_mixed_layer_angstrom": 0.2, "contact_atoms": 46, "contact_atoms_over_3.6_angstrom_from_the_semiconductors": 30, "structure_from_the_learned_potential": {"lattice_angstrom": [[4.014, 4.014, 0.0], [-8.028, 4.014, 0.0], [-4.074, 0.041, 35.939]], "species": ["Re", "Re", "Re", "Re", "Re", "Re", "Re", "Re", "Re", "Re", "Re", "Re", "Al", "Al", "Re", "Re", "As", "As", "As", "Al", "Al", "Al", "As", "As", "As", "Al", "Al", "Al", "As", "As", "As", "Al", "Al", "Al", "As", "As", "As", "Al", "Al", "Al", "As", "As", "As", "Al", "Al", "Al", "As", "As", "As", "Al", "Al", "Al", "As", "As", "As", "Al", "Al", "Al", "As", "As", "As", "Re", "Re", "Re", "Re", "Re", "Re", "Re", "Re", "Re", "Re", "Re", "Re", "Re", "Re", "Re", "Re", "Re", "Re", "Re", "Re", "Re", "Re", "Re", "Re", "Re", "Re", "Re", "Re", "Re", "Re", "Re", "Re"], "cartesian_positions_angstrom": [[-2.534, 6.536, -13.386], [-1.499, 1.496, -13.385], [0.502, 3.496, -13.383], [-4.534, 4.534, -13.384], [-0.009, 6.02, -12.743], [-2.015, 4.013, -12.67], [-5.024, 7.03, -12.571], [-7.034, 5.012, -12.576], [-3.552, 5.573, -11.073], [-0.48, 2.454, -11.071], [1.494, 4.522, -11.012], [-5.521, 3.504, -11.014], [-3.022, 2.973, -10.38], [-1.007, 5.05, -10.374], [-6.031, 6.022, -10.215], [-4.02, 8.03, -10.12], [-5.868, 4.129, -8.605], [1.85, 3.897, -8.603], [-2.005, 3.999, -8.384], [-8.027, 4.016, -7.279], [-0.016, 3.977, -7.001], [-3.998, 4.05, -7.001], [-4.02, 6.103, -5.704], [0.005, 1.926, -5.702], [-4.014, 2.006, -5.658], [-2.007, 2.007, -4.257], [-2.007, 6.021, -4.257], [2.007, 2.007, -4.257], [-2.007, 4.014, -2.838], [-6.021, 4.014, -2.838], [2.007, 4.014, -2.838], [0.0, 0.0, -1.419], [0.0, 4.014, -1.419], [-4.014, 4.014, -1.419], [0.0, 2.007, 0.0], [-4.014, 2.007, 0.0], [-4.014, 6.021, 0.0], [-2.007, 6.021, 1.419], [2.007, 2.007, 1.419], [-2.007, 2.007, 1.419], [-6.021, 4.014, 2.838], [2.007, 4.014, 2.838], [-2.007, 4.014, 2.838], [0.0, 4.014, 4.257], [-4.014, 4.014, 4.257], [0.0, 0.0, 4.257], [-4.049, 2.008, 5.699], [-4.013, 6.022, 5.679], [0.036, 2.003, 5.689], [-2.0, 2.001, 7.038], [-5.984, 5.958, 7.124], [-2.048, 6.093, 7.135], [-2.114, 4.022, 8.433], [2.118, 3.99, 8.451], [-6.039, 4.033, 8.701], [-0.004, 4.029, 9.58], [-3.964, 3.916, 10.076], [-0.087, 0.07, 10.138], [-0.252, 2.358, 11.28], [0.198, 5.711, 11.286], [-3.546, 5.986, 11.41], [-0.528, 0.46, 12.86], [-3.616, 3.631, 12.869], [-1.608, 5.585, 12.947], [1.481, 2.522, 13.008], [-1.101, 3.078, 13.664], [0.989, 5.053, 13.672], [-6.078, 4.058, 13.761], [-4.113, 6.068, 13.834], [0.424, 1.568, 15.26], [-4.564, 2.543, 15.271], [-2.576, 4.552, 15.328], [2.43, 3.572, 15.355], [-2.072, 2.06, 16.051], [-0.074, 4.062, 16.055], [-5.104, 5.042, 16.127], [-3.066, 7.083, 16.126], [-3.577, 3.552, 17.724], [1.427, 2.557, 17.724], [-1.57, 5.559, 17.717], [-0.577, 0.549, 17.723], [-1.073, 3.054, 18.498], [-4.084, 6.063, 18.518], [0.935, 5.061, 18.497], [-6.091, 4.056, 18.52], [-2.578, 4.556, 20.135], [2.438, 3.556, 20.135], [-4.585, 2.55, 20.132], [0.432, 1.549, 20.134], [-0.069, 4.056, 20.908], [-3.081, 7.066, 20.924], [-2.077, 2.048, 20.914], [-5.086, 5.058, 20.924]]}, "structure_relaxed_in_r2scan": {"lattice_angstrom": [[4.014, 4.014, 0.0], [-8.028, 4.014, 0.0], [-4.063, 0.04, 35.973]], "species": ["Re", "Re", "Re", "Re", "Re", "Re", "Re", "Re", "Re", "Re", "Re", "Re", "Al", "Al", "Re", "Re", "As", "As", "As", "Al", "Al", "Al", "As", "As", "As", "Al", "Al", "Al", "As", "As", "As", "Al", "Al", "Al", "As", "As", "As", "Al", "Al", "Al", "As", "As", "As", "Al", "Al", "Al", "As", "As", "As", "Al", "Al", "Al", "As", "As", "As", "Al", "Al", "Al", "As", "As", "As", "Re", "Re", "Re", "Re", "Re", "Re", "Re", "Re", "Re", "Re", "Re", "Re", "Re", "Re", "Re", "Re", "Re", "Re", "Re", "Re", "Re", "Re", "Re", "Re", "Re", "Re", "Re", "Re", "Re", "Re", "Re", "Re"], "cartesian_positions_angstrom": [[-2.524, 6.529, -13.417], [-1.502, 1.499, -13.416], [0.512, 3.508, -13.426], [-4.539, 4.52, -13.422], [-0.006, 6.019, -12.769], [-2.014, 4.012, -12.67], [-5.035, 7.032, -12.537], [-7.017, 5.011, -12.536], [-3.56, 5.548, -11.076], [-0.467, 2.482, -11.075], [1.509, 4.532, -11.034], [-5.532, 3.494, -11.035], [-3.029, 2.969, -10.37], [-0.998, 5.059, -10.369], [-6.026, 6.021, -10.2], [-4.018, 8.029, -10.167], [-5.904, 4.114, -8.6], [1.887, 3.916, -8.6], [-2.007, 4.008, -8.362], [-8.029, 4.013, -7.254], [-0.005, 3.973, -7.011], [-4.011, 4.053, -7.012], [-4.028, 6.092, -5.688], [0.014, 1.934, -5.687], [-4.014, 2.006, -5.658], [-2.007, 2.007, -4.257], [-2.007, 6.021, -4.257], [2.007, 2.007, -4.257], [-2.007, 4.014, -2.838], [-6.021, 4.014, -2.838], [2.007, 4.014, -2.838], [0.0, 0.0, -1.419], [0.0, 4.014, -1.419], [-4.014, 4.014, -1.419], [0.0, 2.007, 0.0], [-4.014, 2.007, 0.0], [-4.014, 6.021, 0.0], [-2.007, 6.021, 1.419], [2.007, 2.007, 1.419], [-2.007, 2.007, 1.419], [-6.021, 4.014, 2.838], [2.007, 4.014, 2.838], [-2.007, 4.014, 2.838], [0.0, 4.014, 4.257], [-4.014, 4.014, 4.257], [0.0, 0.0, 4.257], [-4.05, 2.01, 5.684], [-4.016, 6.023, 5.667], [0.031, 2.006, 5.675], [-2.006, 2.013, 7.031], [-5.992, 5.962, 7.115], [-2.049, 6.094, 7.126], [-2.127, 4.03, 8.425], [2.088, 4.003, 8.427], [-6.06, 4.034, 8.679], [-0.021, 4.04, 9.58], [-3.988, 3.926, 10.066], [-0.119, 0.079, 10.102], [-0.213, 2.335, 11.27], [0.212, 5.741, 11.282], [-3.549, 6.006, 11.406], [-0.524, 0.424, 12.878], [-3.623, 3.656, 12.909], [-1.613, 5.587, 12.956], [1.53, 2.504, 13.003], [-1.056, 3.056, 13.694], [0.975, 5.076, 13.691], [-6.098, 4.028, 13.801], [-4.116, 6.038, 13.887], [0.436, 1.575, 15.285], [-4.554, 2.515, 15.299], [-2.544, 4.53, 15.34], [2.436, 3.576, 15.367], [-2.056, 2.055, 16.086], [-0.05, 4.059, 16.08], [-5.1, 5.038, 16.155], [-3.055, 7.067, 16.145], [-3.565, 3.553, 17.729], [1.45, 2.559, 17.748], [-1.559, 5.552, 17.738], [-0.558, 0.544, 17.742], [-1.063, 3.048, 18.528], [-4.07, 6.057, 18.519], [0.961, 5.064, 18.53], [-6.077, 4.048, 18.522], [-2.566, 4.555, 20.154], [2.454, 3.554, 20.16], [-4.573, 2.549, 20.146], [0.442, 1.546, 20.15], [-0.057, 4.054, 20.969], [-3.058, 7.069, 20.911], [-2.061, 2.048, 20.953], [-5.082, 5.052, 20.913]]}}], "notes_on_the_results": {"notes": ["the search could add or remove atoms at the chemical potentials given, as if from a reservoir, and the interface energy includes what that gained; had the two crystals been their only source, with pure elements left over, the same cells would give 1.82 J/m², or less if those elements reacted in turn"]}, "run_times": ["structure search with the learned potential PET-MAD, 6 runs (93 to 203 atoms): 501 to 1,027 s each on 16 vCPUs (AMD EPYC).", "r²SCAN relaxation in our DFT code, 3 runs (93 to 203 atoms): 225 to 779 s each on 16 vCPUs (AMD EPYC, Intel Xeon).", "r²SCAN single point in our DFT code (155 atoms): 690 s on 16 vCPUs (AMD EPYC).", "r²SCAN single point in our DFT code (203 atoms): 134 s on 60 vCPUs (AMD EPYC).", "r²SCAN single point in our DFT code (93 atoms): 170 s on 16 vCPUs (AMD EPYC)."]}